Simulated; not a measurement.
{"formula": "Na3DyCl6", "space_group": "P2_1/c", "property": "point defect", "of": {"defect": "interstitial Cl"}, "method": {"name": "DD-RSH-CAM supercell at one k-point, with the atoms held where r²SCAN+rVV10 left them after a search in PBEsol, and corrected for its size", "program": "VASP 6.6.1, with our DFT code for the band gap and the permittivities, and pydefect 0.10.1 for the correction"}, "notes": ["Only its likeliest places were calculated, so a lower one may have been missed. Only the nearest neighbours are listed, so longer bonds may be left out.", "The remaining notes are on the crystal's structure and ground state.", "Dy is calculated as trivalent, with its 4f electrons held in the core, so their moment and levels are left out. Its PAW file is pslibrary's, regenerated with an added f projector that was set by agreement with VASP.", "The gap in r²SCAN+rVV10 is usually too narrow, but the 4f levels that are left out, above all Pr's and Tb's, can really lie inside a wide gap, and make the real one narrower still."], "caution": "Some of these results are doubtful; see the notes after them.", "structure": {"cell": {"a": 6.7, "b": 7.226, "c": 11.932, "beta": 122.89}, "sites": [["Na", "2a", 0, 0, 0], ["Na", "4e", 0.2077, 0.0882, 0.7418], ["Dy", "2d", 0.5, 0, 0.5], ["Cl", "4e", 0.1114, 0.1802, 0.4313], ["Cl", "4e", 0.2518, 0.6917, 0.4205], ["Cl", "4e", 0.4052, 0.0625, 0.2576]], "relaxed_in": "r²SCAN+rVV10", "starting_structure": "a measured one from the Crystallography Open Database"}, "values": {"host_band_gap_eV": 8.88, "stable_charges": [1, -1], "transition_levels": [{"charges": "+1/-1", "above_valence_band_eV": 3.05, "below_conduction_band_eV": 5.83}]}, "ground_state": {"method": "r²SCAN+rVV10", "program": "our DFT code", "energy_above_hull_meV_per_atom": 7, "magnetic_order_without_4f_moments": "none"}, "notes_on_the_results": {"notes": ["Charges from +1 to −1 were calculated, in a supercell of 60 atoms whose images lie 9.9 Å apart. There, at one mean-value k-point, away from Γ, VASP relaxed nine defect structures with PBEsol, and then, with r²SCAN+rVV10, the best at each charge that the defect held. A relaxation stops, often at its first step in the second functional, once it is predicted to gain under 4 meV more in the first or 8 meV in the second, and that gain is counted. One that runs out of steps may have up to 50 meV left. The size correction (after Kumagai and Oba) uses a static permittivity taken as 7 to 40 by axis. In our DFT code's perturbation theory with r²SCAN a polar vibration is too near zero in frequency to fix the permittivity, and that vibration is taken as real and very soft.", "VASP then ran DD-RSH-CAM on three of the defect's structures and on the perfect cell, with the atoms held. Those are the states that were stable in r²SCAN or might become so, and the hybrid hasn't tested any other charge. The valence-band top is the perfect cell's highest level, moved by r²SCAN's step from its k-point to the true top, and the gap of 8.9 eV is DD-RSH-CAM's by our DFT code. The 4f electrons of Dy are held in the core, so any band edge, level or trapping that they would bring is left out. DD-RSH-CAM's share of exact exchange falls from 100% at short range to 37% at long range, which is the inverse of the crystal's electronic permittivity, and is half way between at 0.4 Å.", "As the Fermi level rises through the gap, the defect's charge goes from +1 to −1. (+1/−1) lies 3.05 eV above the valence-band top and 5.83 eV below the conduction-band bottom. It takes more than one electron at once (negative U), and there the charge 0 lies 0.17 eV higher.", "Counting from the valence-band top, the study from r²SCAN+rVV10's energies, in HSE06's gap of 6.8 eV, has (+1/−1) at 1.76 eV. That puts (+1/−1) 5.00 eV below HSE06's conduction-band bottom.", "At a charge of −1, it has 3 Na at 2.67 to 2.90 Å, 1 Dy at 2.69 Å and 3 Cl at 3.05 to 3.13 Å, and 2 Cl atoms have moved 0.9 to 1.0 Å away from it. At a charge of +1, it has 2 Cl at 2.24 to 2.32 Å.", "At a charge of +1, DD-RSH-CAM leaves a force of 1.0 eV/Å, net of any in the perfect cell, on an atom, so that state might gain up to some tenths of an eV by relaxing."], "on_the_method": {"known_error": "This sort of defect wasn't checked systematically, but donors' levels deeper than 0.1 eV were 0.4 eV from measured ones on average, and anion vacancies' 0.2 eV."}}, "run_times": {"this_property": ["Our DFT code, r²SCAN DFPT permittivity and Born charges with their ground state (20 atoms, 24 k-points, 96-point k-mesh for the field's response in a reduced basis): 3.2 min on 16 vCPUs (AMD EPYC).", "Our DFT code, RPA@r²SCAN dielectric matrix at one q-point with its ground state (20 atoms, 2 k-points, 2,024 empty bands, 150 eV screening cutoff): 3.4 min on 16 vCPUs (Intel Xeon).", "Our DFT code, DD-RSH-CAM single point (20 atoms, 12 k-points): 52 s on 16 vCPUs (AMD EPYC).", "Our DFT code, DD-RSH-CAM's screened stand-in single point with band energies (20 atoms, 12 k-points, bands at 3 k-points): 2.6 min on 16 vCPUs (Intel Xeon).", "Our DFT code, r²SCAN single point (20 atoms, 24 k-points): 13 s on 4 vCPUs (Intel Xeon).", "Our DFT code, r²SCAN single point (20 atoms, 90 k-points): 13 s on 16 vCPUs (Intel Xeon).", "Our DFT code, r²SCAN single point with band energies, 2 runs (20 atoms, 24 k-points): 7 s (bands at 51 k-points) and 10 s (bands at 24 k-points) on 16 vCPUs.", "Our DFT code, r²SCAN single point with band energies (20 atoms, 40 k-points, bands at 4 k-points): 23 s on 4 vCPUs (Intel Xeon).", "Our DFT code, HSE06 single point with band energies (20 atoms, 12 k-points, bands at 3 k-points): 85 s on 16 vCPUs (Intel Xeon).", "Our DFT code, r²SCAN DFPT Γ-point phonons, permittivity and Born charges with their ground state (20 atoms, 24 k-points, 96-point k-mesh for the field's response in a reduced basis): 10 min on 16 vCPUs (Intel Xeon).", "pydefect, finite-size charge corrections, 11 runs: 2 to 3 s each on 4 vCPUs (AMD EPYC), summing to 28 s.", "Its runs, timed or not, include those on the perfect crystal, and the semilocal search for the defect's structures."]}}